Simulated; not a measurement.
{"material": "amorphous SiO₂/largely crystalline HfO₂ with an oxide layer of 50% Li and 50% Sn, at 3.6×10¹⁴ cations/cm²", "family": "thinner and thicker dipole layers between amorphous silica and largely crystalline hafnia", "design": {"dopant": "Sn", "codopant": "Li", "share": 50, "cations": 4}, "added_cations_1e14_per_cm2": {"Li": 1.81, "Sn": 1.81}, "method": "Learned potentials made this structure. NEP89 quenched the two films, and PET-MAD relaxed them, and then, with every mass set to 25 u, melted the middle of the stack at 5000 K, held it at 3200 K for 4.5 ps, cooled it to 1400 K in 9 ps and then to 100 K, and relaxed it. r²SCAN at 500 eV (PAW, Γ point, dipole correction) then relaxed it for up to 12 steps, towards 0.12 eV/Å. Atoms tagged 0 stayed where the potentials put them, and those tagged 2 moved as one body. The undoped stacks' and crystalline oxides' values were calculated beforehand in the DFT code, with the same PAW files. A threshold shift is the vacuum step of a blank, which is the same stack with a layer of HfO₂, less this stack's. The blank's layer has as many cations as this one. What HSE06 adds to the blank is taken from a blank with eight. No cell was tested for whether bonds still join the silica to the hafnia.", "check_against_measurements": "At this dose the method failed its check. With La, Al and Y, mean shifts from the blank were 0.165 V off, where predicting no shift gives 0.166, though the three came out in the measured order. From the stack with no layer, which wasn't the check's zero, they were 0.05 V off. The measured values were interpolated or scaled from other doses, and the other elements and quantities are unchecked at this one. No measured shift was compared for Li. No measured shift was compared for Sn.", "limits": "There is no silicon channel, gate metal or fixed charge, and the layer was put at the interface by hand. The potentials have no explicit long-range electrostatics. PET-MAD's energies favour large dipoles more than r²SCAN's do, so it probably exaggerates differences between layers. The slab's free faces can set its gap. The melt's height is fixed by an assumed volume for each oxide, which the added thickness mostly repeats.", "note": "This is one small glass. Its step scatters from glass to glass by 0.6 to 1.2 V, depending on the layer, so only the mean of many is a prediction. A state's shares are as the DFT code divides it among the atoms, and another division would give other shares.", "zero_of_the_shifts": "The blank only adds HfO₂ to HfO₂, which should shift nothing, yet its vacuum step lies 0.21 ± 0.05 V from that of the stack with no layer, for an unknown cause. So the zero of these shifts is unsure by about that much, and those from the blank were mostly more negative than the measured ones.", "threshold_shift_of_all_cells_V": {"mean": -0.306, "standard_error": 0.077, "cells": 124, "mean_from_the_stack_with_no_layer": -0.094}, "r2SCAN": {"vacuum_step_hafnia_less_silica_eV": -0.862, "slab_gap_eV": 3.976, "highest_filled_state_shares": {"O": 0.96, "Si": 0.0, "Hf": 0.04, "Sn": 0.0, "Li": 0.0}, "lowest_empty_state_shares": {"O": 0.54, "Si": 0.0, "Hf": 0.21, "Sn": 0.25, "Li": 0.0}, "threshold_shift_V": -1.614, "largest_force_left_eV_per_angstrom": 0.102, "dopants": {"Li": {"effective_coordination_number": 3.78, "oxygen_bond_angstrom": 2.056, "share_of_its_oxygens_on_Si": 0.38, "share_of_its_oxygens_on_Hf": 0.88}, "Sn": {"effective_coordination_number": 5.89, "oxygen_bond_angstrom": 2.087, "share_of_its_oxygens_on_Si": 0.0, "share_of_its_oxygens_on_Hf": 1.0}}, "Si_O_Si_bridges": 45, "oxygens_on_one_Si": 6, "O_O_bonds": 0}, "structure_from_the_learned_potentials": {"cell_angstrom": [10.5, 10.5, 28.0], "elements": "O O O O O O Si Si Si O O O Si O Si Si Si Si O O O O O Si O O O Si O O Si O O O Si O O O Si O O Si O O O O O Si Si O Si O O O O O Si O O Si O Si O Si Si Si O O Si O O O O Hf Hf O Hf Hf O O Hf O O O Hf O O O O O O O Hf O Hf O O O O O Hf Hf O O O Hf Hf Hf O Hf O Hf O O O Hf O Hf O O O O O Hf O O O O O Hf O O Hf O Hf O O O Hf O O Hf Hf O Sn O Li O Li O O O Sn", "tags": "110011000000110100011000011101011011011011000001000010111000010101010111122221121222212121222121212221222112111121121212212111122212111111112212111111111", "positions_angstrom": [[0.333, 5.629, 12.634], [2.988, 4.578, 10.306], [2.245, 6.961, 6.264], [9.739, 0.756, 5.477], [1.192, 0.403, 12.324], [7.292, 9.968, 10.178], [4.377, 3.445, 7.045], [8.325, 4.834, 6.825], [2.793, 5.748, 7.192], [3.972, 4.904, 6.413], [1.731, 2.239, 9.115], [9.006, 8.667, 5.805], [4.922, 10.305, 12.456], [3.918, 9.014, 12.715], [6.05, 4.673, 9.053], [7.825, 0.004, 11.623], [5.438, 9.182, 6.881], [8.047, 7.608, 6.602], [8.058, 1.578, 7.248], [2.47, 2.556, 11.711], [3.286, 7.039, 11.159], [2.16, 9.079, 8.014], [0.265, 2.458, 7.054], [9.608, 6.411, 8.836], [4.755, 3.789, 8.605], [6.836, 3.746, 10.171], [2.369, 6.928, 13.718], [0.362, 9.708, 11.648], [3.973, 8.956, 6.206], [8.711, 4.169, 11.898], [6.451, 1.424, 7.125], [8.039, 1.608, 11.393], [2.153, 2.011, 14.37], [10.213, 9.863, 7.684], [10.014, 4.956, 11.433], [0.465, 3.971, 10.568], [1.187, 9.284, 5.607], [5.368, 5.885, 9.903], [1.511, 1.871, 12.879], [9.506, 5.06, 7.938], [9.486, 6.109, 10.404], [1.007, 6.046, 14.052], [5.422, 9.258, 8.524], [1.712, 4.614, 7.664], [3.032, 2.526, 6.931], [6.487, 8.022, 6.475], [5.645, 2.652, 6.413], [3.724, 6.012, 9.999], [9.346, 2.083, 6.388], [3.34, 6.514, 8.504], [2.411, 8.58, 6.478], [6.914, 4.845, 7.672], [6.576, 10.129, 12.659], [8.411, 7.38, 8.211], [0.502, 9.671, 10.05], [9.26, 9.813, 12.016], [1.927, 3.34, 10.382], [0.404, 7.352, 8.607], [8.251, 6.157, 5.888], [1.647, 2.975, 7.686], [6.047, 0.08, 6.322], [2.738, 7.892, 12.445], [5.942, 1.275, 8.658], [7.521, 3.154, 11.545], [10.173, 9.781, 6.063], [5.856, 10.415, 9.561], [8.738, 3.546, 5.904], [4.843, 0.195, 10.827], [0.667, 8.96, 8.628], [0.132, 2.648, 13.105], [1.227, 8.432, 12.137], [1.546, 4.732, 14.882], [5.857, 6.887, 18.226], [2.05, 4.376, 20.991], [9.047, 4.37, 20.997], [0.298, 0.235, 20.699], [0.304, 6.96, 22.092], [5.705, 5.253, 16.895], [5.576, 9.342, 18.863], [7.301, 5.485, 20.712], [0.006, 2.954, 15.082], [7.301, 0.236, 20.706], [5.553, 5.816, 22.523], [0.283, 2.956, 20.508], [3.8, 1.707, 22.092], [3.313, 3.467, 16.706], [2.048, 0.567, 22.509], [9.071, 7.026, 17.796], [5.547, 3.004, 22.476], [2.148, 9.204, 18.828], [2.058, 8.26, 22.455], [3.817, 8.209, 20.504], [0.294, 1.708, 22.091], [5.647, 1.578, 18.378], [3.808, 6.962, 22.091], [5.314, 3.832, 15.179], [9.054, 8.257, 22.469], [7.384, 9.673, 16.855], [2.054, 5.82, 22.515], [2.042, 3.006, 22.458], [5.554, 9.621, 20.987], [0.341, 8.276, 18.344], [9.05, 0.562, 22.517], [3.803, 0.236, 20.697], [5.558, 8.258, 22.467], [7.285, 2.85, 18.502], [4.074, 2.174, 15.184], [5.553, 4.371, 21.0], [0.201, 9.519, 16.806], [3.596, 2.451, 18.444], [8.896, 4.151, 14.755], [7.173, 2.92, 14.833], [5.545, 0.561, 22.515], [1.883, 1.605, 18.756], [7.127, 6.251, 15.919], [7.297, 1.708, 22.099], [8.892, 1.563, 18.295], [9.049, 9.621, 20.99], [10.365, 6.658, 15.052], [9.056, 5.814, 22.521], [3.808, 2.957, 20.51], [9.044, 9.382, 18.883], [3.805, 5.484, 20.707], [9.195, 0.289, 16.8], [0.363, 1.705, 16.646], [3.683, 1.016, 16.803], [4.28, 8.929, 16.663], [9.041, 3.005, 22.475], [7.296, 2.954, 20.514], [2.052, 9.626, 20.984], [3.868, 6.12, 16.907], [0.3, 5.482, 20.706], [3.844, 7.869, 18.195], [2.008, 4.154, 18.788], [0.199, 2.826, 18.413], [9.006, 4.025, 18.966], [0.075, 4.292, 16.879], [8.764, 1.572, 15.219], [2.092, 5.111, 16.943], [5.572, 4.164, 18.725], [0.298, 8.207, 20.506], [7.306, 6.962, 22.098], [8.986, 5.706, 16.184], [7.307, 8.206, 20.509], [5.491, 10.481, 17.082], [1.69, 6.863, 17.855], [4.551, 2.452, 11.977], [6.545, 3.095, 12.839], [1.891, 0.214, 17.374], [4.403, 1.081, 13.3], [7.368, 3.816, 16.757], [5.978, 1.338, 15.543], [7.394, 8.184, 18.37]]}, "structure_after_r2SCAN": {"cell_angstrom": [10.5, 10.5, 28.0], "elements": "O O O O O O Si Si Si O O O Si O Si Si Si Si O O O O O Si O O O Si O O Si O O O Si O O O Si O O Si O O O O O Si Si O Si O O O O O Si O O Si O Si O Si Si Si O O Si O O O O Hf Hf O Hf Hf O O Hf O O O Hf O O O O O O O Hf O Hf O O O O O Hf Hf O O O Hf Hf Hf O Hf O Hf O O O Hf O Hf O O O O O Hf O O O O O Hf O O Hf O Hf O O O Hf O O Hf Hf O Sn O Li O Li O O O Sn", "tags": "110011000000110100011000011101011011011011000001000010111000010101010111122221121222212121222121212221222112111121121212212111122212111111112212111111111", "positions_angstrom": [[0.345, 5.615, 12.58], [2.998, 4.579, 10.295], [2.245, 6.961, 6.264], [9.739, 0.756, 5.477], [1.253, 0.364, 12.253], [7.313, 9.954, 10.148], [4.377, 3.445, 7.045], [8.325, 4.834, 6.825], [2.793, 5.748, 7.192], [3.972, 4.904, 6.413], [1.731, 2.239, 9.115], [9.006, 8.667, 5.805], [4.928, 10.27, 12.414], [3.928, 8.984, 12.708], [6.05, 4.673, 9.053], [7.842, -0.019, 11.596], [5.438, 9.182, 6.881], [8.047, 7.608, 6.602], [8.058, 1.578, 7.248], [2.498, 2.56, 11.679], [3.288, 7.027, 11.159], [2.16, 9.079, 8.014], [0.265, 2.458, 7.054], [9.608, 6.411, 8.836], [4.755, 3.789, 8.605], [6.864, 3.721, 10.112], [2.366, 6.897, 13.714], [0.37, 9.678, 11.641], [3.973, 8.956, 6.206], [8.715, 4.138, 11.85], [6.451, 1.424, 7.125], [8.071, 1.58, 11.346], [2.13, 1.956, 14.302], [10.213, 9.863, 7.684], [10.011, 4.94, 11.398], [0.473, 3.984, 10.515], [1.187, 9.284, 5.607], [5.372, 5.876, 9.91], [1.528, 1.836, 12.801], [9.506, 5.06, 7.938], [9.468, 6.111, 10.397], [1.011, 5.986, 14.009], [5.422, 9.258, 8.524], [1.712, 4.614, 7.664], [3.032, 2.526, 6.931], [6.487, 8.022, 6.475], [5.645, 2.652, 6.413], [3.729, 6.011, 9.998], [9.346, 2.083, 6.388], [3.34, 6.514, 8.504], [2.411, 8.58, 6.478], [6.914, 4.845, 7.672], [6.582, 10.11, 12.619], [8.411, 7.38, 8.211], [0.479, 9.653, 10.045], [9.274, 9.799, 12.022], [1.936, 3.349, 10.365], [0.404, 7.352, 8.607], [8.251, 6.157, 5.888], [1.647, 2.975, 7.686], [6.047, 0.08, 6.322], [2.737, 7.868, 12.448], [5.942, 1.275, 8.658], [7.539, 3.122, 11.477], [10.173, 9.781, 6.063], [5.873, 10.409, 9.548], [8.738, 3.546, 5.904], [4.847, 0.161, 10.796], [0.667, 8.96, 8.628], [0.131, 2.587, 12.983], [1.225, 8.399, 12.131], [1.565, 4.646, 14.77], [5.836, 6.777, 18.089], [2.022, 4.245, 20.833], [9.019, 4.239, 20.84], [0.27, 0.104, 20.542], [0.275, 6.829, 21.935], [5.665, 5.153, 16.769], [5.546, 9.223, 18.703], [7.273, 5.354, 20.555], [-0.03, 2.833, 14.969], [7.273, 0.105, 20.549], [5.524, 5.685, 22.366], [0.254, 2.825, 20.351], [3.771, 1.576, 21.934], [3.326, 3.374, 16.602], [2.02, 0.436, 22.352], [9.033, 6.893, 17.701], [5.519, 2.873, 22.319], [2.121, 9.087, 18.66], [2.03, 8.129, 22.298], [3.789, 8.078, 20.346], [0.266, 1.577, 21.934], [5.622, 1.452, 18.239], [3.78, 6.831, 21.934], [5.297, 3.754, 15.043], [9.026, 8.126, 22.312], [7.349, 9.546, 16.688], [2.026, 5.689, 22.358], [2.014, 2.875, 22.301], [5.525, 9.49, 20.83], [0.316, 8.156, 18.189], [9.022, 0.431, 22.359], [3.774, 0.105, 20.54], [5.53, 8.127, 22.309], [7.253, 2.726, 18.358], [4.059, 2.103, 15.092], [5.525, 4.24, 20.842], [0.166, 9.388, 16.64], [3.56, 2.309, 18.316], [8.877, 4.052, 14.626], [7.158, 2.838, 14.715], [5.516, 0.43, 22.357], [1.849, 1.465, 18.61], [7.105, 6.144, 15.805], [7.269, 1.577, 21.942], [8.841, 1.436, 18.109], [9.021, 9.49, 20.832], [10.358, 6.54, 15.021], [9.028, 5.683, 22.363], [3.779, 2.826, 20.353], [9.012, 9.272, 18.714], [3.777, 5.353, 20.55], [9.162, 0.15, 16.626], [0.338, 1.551, 16.5], [3.66, 0.9, 16.668], [4.257, 8.816, 16.507], [9.012, 2.874, 22.317], [7.267, 2.824, 20.356], [2.023, 9.494, 20.826], [3.833, 6.018, 16.799], [0.271, 5.351, 20.549], [3.803, 7.771, 18.041], [1.974, 4.017, 18.651], [0.162, 2.674, 18.266], [8.979, 3.898, 18.8], [0.06, 4.138, 16.739], [8.739, 1.471, 15.062], [2.068, 4.992, 16.831], [5.56, 4.047, 18.581], [0.269, 8.076, 20.349], [7.277, 6.83, 21.941], [8.936, 5.553, 16.11], [7.279, 8.075, 20.351], [5.464, 10.366, 16.936], [1.643, 6.735, 17.72], [4.614, 2.472, 11.954], [6.515, 3.044, 12.726], [1.852, 0.09, 17.194], [4.396, 1.058, 13.223], [7.362, 3.731, 16.625], [5.972, 1.26, 15.44], [7.367, 8.07, 18.219]]}, "run_times": ["melt and quench of 2 cells with the learned potential PET-MAD, 64 runs (153 atoms): 2,410 to 6,810 s each on 4 vCPUs (AMD EPYC, Intel Xeon).", "r²SCAN relaxation, 128 runs (153 atoms): 100 to 807 s each on 16 vCPUs (AMD EPYC, Intel Xeon).", "HSE06 single point, 4 runs (153 atoms): 536 to 932 s each on 16 vCPUs (AMD EPYC, Intel Xeon)."]}